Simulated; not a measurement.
{"title": "an adsorbed MoF₂ taking F from the terrace, and leaving as MoF₃, on Mo(110) with 4 F on the cell's terrace", "sort": "a metal adatom's uptake of a ligand, and its desorption", "process": "chemical etching, by neutral molecules or atoms in a vacuum, with no ions, light or solvent", "equation": "*MoF₂ + *F → MoF₃(g)", "notation": "A star marks an atom or group that is bound to the metal, and (g) one molecule in the gas. The adatom is written with every ligand that touches it, whether or not that also touches the terrace.", "surface": "Mo(110), with one Mo adatom as *MoF₂, and 4 further F on the terrace in each cell (3.6 per nm²). A learned potential relaxed 240 arrangements, and DFT 3 of the lowest that have just those ligands on the adatom, a further F near it and a whole terrace. The lowest that kept those ligands and the terrace in DFT began the search for paths. But the energies count from a form that r²SCAN+rVV10 puts about 0.12 eV lower. It came from a later check, which compared the minima that DFT had already met with any new ones that a learned potential proposed and DFT relaxed, with the further F at any distance. Another may be lower still.", "series": [{"series": "A metal's adatom takes a ligand from the terrace and desorbs (the element that it takes: F; the atoms of that element that it already has: 2; its other ligands, which are O atoms: 0; the atoms of that element on the cell's terrace: 4)", "what_changes": "the metal and its face", "here": "Mo on Mo(110)"}, {"series": "A metal's adatom takes a ligand from the terrace and desorbs (the metal and its face: Mo on Mo(110); the atoms of that element that it already has: 2; its other ligands, which are O atoms: 0; the atoms of that element on the cell's terrace: 4)", "what_changes": "the element that it takes", "here": "F"}, {"series": "A metal's adatom takes a ligand from the terrace and desorbs (the metal and its face: Mo on Mo(110); the element that it takes: F; its other ligands, which are O atoms: 0; the atoms of that element on the cell's terrace: 4)", "what_changes": "the atoms of that element that it already has", "here": 2}, {"series": "A metal's adatom takes a ligand from the terrace and desorbs (the metal and its face: Mo on Mo(110); the element that it takes: F; the atoms of that element that it already has: 2; the atoms of that element on the cell's terrace: 4)", "what_changes": "its other ligands, which are O atoms", "here": 0}, {"series": "A metal's adatom takes a ligand from the terrace and desorbs (the metal and its face: Mo on Mo(110); the element that it takes: F; the atoms of that element that it already has: 2; its other ligands, which are O atoms: 0)", "what_changes": "the atoms of that element on the cell's terrace", "here": 4}], "method": {"slab": "The slab was cut from the bulk crystal, with 4 atomic layers. The lowest 2 are held at the bulk's places. For this record DFT relaxed all but the 32 held atoms of the slab's 71 (Mo₆₅F₆), in a periodic cell of 10.89 by 10.89 Å at 109° (1.12 nm²) that is 22.5 Å high.", "dft": "Plane-wave PAW DFT, with a cutoff of 570 eV (around which the plane waves fade out), a 3×3 mesh of k-points centred on Γ, Gaussian smearing of 0.2 eV and a dipole correction. Each gas is one molecule in a box, at the same cutoff. Structures were converged on r²SCAN+rVV10's own forces, to 0.03 eV/Å unless a doubt says otherwise, by our optimiser, in which a learned potential only chooses the next point. Each energy is then a single point with a search for lower electronic states, magnetic ones included. The values in rev-vdW-DF2 and RPBE are such single points on r²SCAN+rVV10's structures, and not those methods' own minima or saddles. RPBE has no dispersion term, so can put a state that dispersion binds, as it does a large adsorbed molecule, far too high.", "search": "Paths were searched with the potential PET-MAD (PET-MAD-S 1.6, learned from r²SCAN without spin), with D3(BJ) added. From 2 choices of reacting atoms it relaxed 438 poses with the bonds half made, tried to climb from 14 of them to saddles, and drove the bonds from 40 other starts, and found 53 paths, repeats included. The choices were of these sorts: with F pulled along the terrace; with F pulled off the terrace. 6 of the lowest paths were then tried in DFT. The record gives the lowest, preferring those without side reactions. Each saddle has a negative curvature in DFT, and was followed down on both sides. A lower path, or another reaction altogether, may exist. Beside those counts, a second search from 45 new starts, with another learned potential, offered DFT two further paths. A further search with the first potential set a terrace's F down all around the group, and pulled it in from 6 places where it came to rest. That gave no path, or none that looked clearly better, for DFT to follow. The path leaves out a move of over 1 Å on the terrace. So a learned potential tried 263 hops, turns and uptakes, in search of a whole route, with any minima that the terrace's symmetry or an exchange of like atoms relates taken as one. DFT sized 1 route, by a few steps of relaxation at new minima, and across the proposed modes of new saddles.", "zero_point_terms": "They are harmonic, from the vibrations of 8 atoms at and around the reacting bonds, with all the others held.", "warnings": "The optimiser's points go through the program's interface for dynamics, which can warn of a trajectory's energy whenever the search jumps to an unrelated structure. A real change of electronic state at a given structure shows against its single point, and is then listed as a doubt."}, "known_errors": ["This sort of step hasn't been checked against measurements. In a related check of 14 measured bonds of H, O, Cl and I atoms to metals, r²SCAN+rVV10 overbound by a mean 12% (28% in the four with a halogen), where RPBE erred by 5%.", "In 25 such steps whose site and path were searched again, from other seeds and harder, the barrier moved by a mean 0.09 eV (16%). It fell by 0.1 to 0.2 eV in four, and rose by 0.1 to 0.5 eV in six. ", "Energies are electronic ones, extrapolated to no smearing, with no zero-point, thermal or entropy terms and no spin–orbit coupling. They hold for this slab and coverage, and the slab's size wasn't varied for this case.", "The adatom stands for one that a step edge, an ion or earlier etching has supplied, and the cost of making it isn't included. Real metals often etch through a thicker reacted layer, or as dimers and trimers, which weren't calculated."], "doubts": ["The leaving molecule has an open shell, for which semilocal DFT without spin–orbit coupling is less sure. That bears only on the energies to the gas.", "Some of these results are doubtful; see the notes after them."], "reacting_bonds": {"mechanism_searched": "The adatom binds one more F, which may also stay bound to the terrace. The path ends at the adsorbed MoF₃, if that has a minimum, and the desorption is then given only as an energy.", "bonds_to_form": ["Mo65–F68"], "bonds_free_to_break_or_stay": ["Mo64–F68", "Mo60–F68"]}, "outcome": "One saddle was found on the path. The step's largest rise is from the surface before the step to the products apart. The barrier counts from before a move of 1.0 Å to the path's start, whose own saddle wasn't located. At the path's end the new ligand is on 1 terrace atom.", "values": [{"quantity": "barrier", "definition": "The energy of the saddle less that of the surface before the step. The path itself starts 0.10 eV above the latter, and no saddle between those two was converged.", "eV": {"r²SCAN+rVV10": 0.93, "rev-vdW-DF2": 0.89, "RPBE": 0.9}, "agreement": "The slab's 2 methods with dispersion span 0.04 eV, or 4% of r²SCAN+rVV10's value.", "zero_point_term_to_add_eV": {"r²SCAN+rVV10": -0.01}}, {"quantity": "reverse barrier", "definition": "The energy of the saddle less that of the path's end.", "eV": {"r²SCAN+rVV10": 0.09, "rev-vdW-DF2": 0.08, "RPBE": 0.11}, "agreement": "The slab's 2 methods with dispersion span 0.01 eV.", "zero_point_term_to_add_eV": {"r²SCAN+rVV10": -0.01}}, {"quantity": "largest rise", "definition": "Each method's own largest rise from one state to a later one, between the reactants and the products, among the states that it calculated. In r²SCAN+rVV10 it's from the surface before the step to the products apart.", "eV": {"r²SCAN+rVV10": 4.99, "rev-vdW-DF2": 4.91, "RPBE": 3.46}, "agreement": "The slab's 2 methods with dispersion span 0.08 eV, or 2% of r²SCAN+rVV10's value.", "zero_point_term_to_add_eV": {"r²SCAN+rVV10": -0.04}}, {"quantity": "reaction energy", "definition": "The energy of the products apart less that of the surface before the step. It's negative where the step releases energy. The surface after is the lowest of 3 relaxed forms.", "eV": {"r²SCAN+rVV10": 4.99, "rev-vdW-DF2": 4.91, "RPBE": 3.46}, "agreement": "The slab's 2 methods with dispersion agree on the sign, and span 0.08 eV, or 2% of r²SCAN+rVV10's value. RPBE, without dispersion, has the same sign as r²SCAN+rVV10.", "zero_point_term_to_add_eV": {"r²SCAN+rVV10": -0.04}}, {"quantity": "reaction energy before anything leaves", "definition": "The energy of the path's end less that of the surface before the step. The path's end may not be the adsorbed product's lowest form.", "eV": {"r²SCAN+rVV10": 0.84, "rev-vdW-DF2": 0.81, "RPBE": 0.79}, "agreement": "The slab's 2 methods with dispersion agree on the sign, and span 0.03 eV, or 4% of r²SCAN+rVV10's value. RPBE, without dispersion, has the same sign as r²SCAN+rVV10.", "zero_point_term_to_add_eV": {"r²SCAN+rVV10": 0.0}}, {"quantity": "desorption energy of what leaves", "definition": "The energy of the products apart less that of the path's end. It includes the surface's relaxation afterwards, and no barrier to it was searched for. The path's end may not be the adsorbed product's lowest form.", "eV": {"r²SCAN+rVV10": 4.15, "rev-vdW-DF2": 4.1, "RPBE": 2.67}, "agreement": "The slab's 2 methods with dispersion agree on the sign, and span 0.05 eV, or 1% of r²SCAN+rVV10's value. RPBE, without dispersion, has the same sign as r²SCAN+rVV10.", "zero_point_term_to_add_eV": {"r²SCAN+rVV10": -0.04}}, {"quantity": "reaction energy to the lowest adsorbed product found", "definition": "The energy of the lowest adsorbed product found, less that of the surface before the step. It came from a later check, which compared the minima that DFT had already met with any new ones that a learned potential proposed and DFT relaxed. No path to it is given. In it the adatom is on 4 terrace atoms, and has F at 1.90 Å (clear of the terrace), F at 2.04 Å (on 1 terrace atom) and F at 2.05 Å (on 1 terrace atom).", "eV": {"r²SCAN+rVV10": 0.64, "rev-vdW-DF2": 0.55, "RPBE": 0.35}, "agreement": "The slab's 2 methods with dispersion agree on the sign, and span 0.09 eV, or 14% of r²SCAN+rVV10's value. RPBE, without dispersion, has the same sign as r²SCAN+rVV10."}, {"quantity": "desorption energy from the lowest adsorbed product found", "definition": "The energy of the products apart less that of this adsorbed product. No barrier to it was searched for.", "eV": {"r²SCAN+rVV10": 4.35, "rev-vdW-DF2": 4.36, "RPBE": 3.11}, "agreement": "The slab's 2 methods with dispersion agree on the sign, and span 0.01 eV, or 0% of r²SCAN+rVV10's value. RPBE, without dispersion, has the same sign as r²SCAN+rVV10."}], "rate_constants": {"about": "log₁₀ of rates in s⁻¹ over one saddle at one site, by harmonic transition-state theory. Each takes its method's energies, and r²SCAN+rVV10's quantum vibrations of the atoms that the zero-point terms cover, with those under 50 cm⁻¹ raised to that. The spread is that of the methods with dispersion. It isn't the whole error, since tunnelling, other paths, anharmonic motion and the other atoms' entropy are left out. None is given where a barrier is too low for the theory, or from a molecule that the method binds by under 3kT. They haven't been checked against measurements, and aren't rates of growth or etching.", "tables": [{"of": "From the surface before the step over the saddle. The products lie above this saddle, so the whole step can be far slower.", "rates": [{"celsius": 25, "log10_per_second": {"r²SCAN+rVV10": -2.8, "rev-vdW-DF2": -2.1, "RPBE": -2.4}, "spread_in_decades": 0.7}, {"celsius": 250, "log10_per_second": {"r²SCAN+rVV10": 4.0, "rev-vdW-DF2": 4.4, "RPBE": 4.2}, "spread_in_decades": 0.4}, {"celsius": 600, "log10_per_second": {"r²SCAN+rVV10": 7.5, "rev-vdW-DF2": 7.8, "RPBE": 7.7}, "spread_in_decades": 0.3}]}, {"of": "Backwards from the path's end over the saddle.", "rates": [{"celsius": 25, "log10_per_second": {"r²SCAN+rVV10": 11.1, "rev-vdW-DF2": 11.2, "RPBE": 10.6}, "spread_in_decades": 0.1}, {"celsius": 250, "log10_per_second": {"r²SCAN+rVV10": 11.7, "rev-vdW-DF2": 11.8, "RPBE": 11.4}, "spread_in_decades": 0.1}, {"celsius": 600, "log10_per_second": {"r²SCAN+rVV10": 12.0, "rev-vdW-DF2": 12.1, "RPBE": 11.8}, "spread_in_decades": 0.1}]}]}, "notes": ["In the surface after the step the other adsorbed F atoms are in the lowest arrangement that was relaxed for this record, so the energies to the gas include their rearranging.", "In rev-vdW-DF2 the atoms' moments differ much from r²SCAN+rVV10's in the path's end.", "In RPBE the atoms' moments differ much from r²SCAN+rVV10's in the path's end."], "states": {"about": "All of these are r²SCAN+rVV10's, unless a key names another method. An atom's number is its place in the cell, and a bonded neighbour is any atom within about 1.3 times the sum of the covalent radii, which at a saddle can be a mere contact. Energies count from the surface before the step, with any arriving gas far away. An imaginary wavenumber is from DFT's curvature along a direction that the optimiser's model gave, so its size is a lower limit. Atoms' moments are Hirshfeld's. Where a molecule has no bound empty level, its LUMO is a state of its box. A d band's centre is taken from 10 eV below the Fermi level to 5 eV above. The dipole is the whole cell's, and is positive where its positive end is on top.", "in_order": [{"state": "the surface before the step", "is": "a minimum", "energy_eV": 0.0, "lengths_Å": {"Mo65–F68": 4.95, "Mo64–F68": 2.31, "Mo60–F68": 2.12}, "bonded_neighbours_Å": {"Mo60": "F68 2.12, 10 Mo at 2.52 to 3.17", "Mo64": "F68 2.31, 10 Mo at 2.59 to 3.18", "Mo65": "F67 1.99, F66 2.00, Mo61 2.46, Mo50 2.49, Mo49 2.84, Mo62 2.87", "F68": "Mo60 2.12, Mo59 2.29, Mo64 2.31"}, "bader_charges_e": {"Mo60": 0.22, "Mo64": 0.15, "Mo65": 0.66, "F68": -0.75}, "work_function_eV": 4.58, "d_band_centres_from_the_fermi_level_eV": {"Mo60": -0.33, "Mo64": -0.4, "Mo65": -0.29}, "dipole_e_Å": 0.14}, {"state": "the path's start", "is": "a minimum", "energy_eV": 0.1, "lengths_Å": {"Mo65–F68": 3.98, "Mo64–F68": 2.1, "Mo60–F68": 2.12}, "other_bonds_since_the_reactants": "Mo60–F71 formed, and Mo54–F71 and Mo59–F68 parted"}, {"state": "the saddle", "is": "a saddle", "energy_eV": 0.93, "lengths_Å": {"Mo65–F68": 2.22, "Mo64–F68": 2.66, "Mo60–F68": 3.46}, "angles_deg": {"Mo64–F68–Mo65": 125, "Mo60–F68–Mo65": 128}, "imaginary_wavenumber_per_cm": 112, "bonded_neighbours_Å": {"Mo60": "F71 2.12, 10 Mo at 2.55 to 3.15", "Mo64": "F71 2.31, 10 Mo at 2.57 to 3.22", "Mo65": "F66 1.99, F67 2.04, F68 2.22, Mo61 2.50, Mo50 2.51, Mo62 2.82, Mo49 2.92", "F68": "Mo61 2.13, Mo65 2.22"}, "bader_charges_e": {"Mo60": 0.23, "Mo64": 0.22, "Mo65": 0.9, "F68": -0.72}, "work_function_eV": 4.66, "dipole_e_Å": 0.09, "other_bonds_since_the_reactants": "Mo60–F71, Mo61–F68 and Mo64–F71 formed, and Mo54–F71, Mo55–F71 and Mo59–F68 parted"}, {"state": "the path's end", "is": "a minimum", "energy_eV": 0.84, "lengths_Å": {"Mo65–F68": 2.09, "Mo64–F68": 3.32, "Mo60–F68": 3.59}, "bonded_neighbours_Å": {"Mo60": "F71 2.12, 10 Mo at 2.56 to 3.17", "Mo64": "F71 2.28, 10 Mo at 2.58 to 3.20", "Mo65": "F66 2.01, F67 2.02, F68 2.09, Mo50 2.44, Mo61 2.59, Mo62 2.86, Mo49 2.87", "F68": "Mo65 2.09, Mo61 2.13"}, "bader_charges_e": {"Mo60": 0.24, "Mo64": 0.17, "Mo65": 0.98, "F68": -0.7}, "moments_muB": {"cell": 0.83, "Mo60": -0.01, "Mo64": 0.0, "Mo65": 0.87, "F68": 0.04}, "work_function_eV": 4.72, "dipole_e_Å": 0.05, "other_bonds_since_the_reactants": "Mo60–F71, Mo61–F68 and Mo64–F71 formed, and Mo54–F71, Mo55–F71 and Mo59–F68 parted"}, {"state": "the surface after the step", "is": "a minimum", "bonded_neighbours_Å": {"Mo60": "F71 2.12, 10 Mo at 2.55 to 3.18", "Mo64": "F71 2.30, 10 Mo at 2.58 to 3.19"}, "bader_charges_e": {"Mo60": 0.23, "Mo64": 0.13}, "work_function_eV": 4.74, "dipole_e_Å": 0.06}, {"state": "the leaving gas", "is": "a molecule of MoF₃", "lengths_Å": {"Mo65–F68": 1.86}, "bonded_neighbours_Å": {"Mo65": "F68 1.86, F66 1.86, F67 1.86", "F68": "Mo65 1.86"}, "bader_charges_e": {"Mo65": 1.91, "F68": -0.64}, "moments_muB": {"molecule": 3.0, "Mo65": 2.73}, "homo_lumo_gap_eV": {"r²SCAN+rVV10": 2.77}}]}, "structures": {"about": "Positions in Å of the reacting groups and the atoms that hold them, with the vacuum along +z. The minima and saddles are r²SCAN+rVV10's. The slab is periodic in its plane, so two bonded atoms may be printed a cell apart.", "the path's start": "Mo49 3.61 5.18 12.69; Mo50 2.73 7.75 12.59; Mo60 -0.93 2.71 12.71; Mo61 0.90 5.17 12.55; Mo62 -0.06 7.78 12.69; Mo64 1.88 2.51 12.65; Mo65 1.79 6.45 14.47; F66 0.16 7.55 14.85; F67 3.37 5.31 14.88; F68 0.53 2.69 14.25", "the saddle": "Mo49 3.65 5.22 12.66; Mo50 2.75 7.72 12.59; Mo60 -1.02 2.61 12.58; Mo61 0.84 5.09 12.63; Mo62 0.01 7.72 12.71; Mo64 1.91 2.55 12.66; Mo65 1.77 6.45 14.51; F66 0.17 7.57 14.91; F67 3.49 5.39 14.78; F68 1.26 4.29 14.56", "the path's end": "Mo49 3.60 5.20 12.68; Mo50 2.76 7.75 12.55; Mo60 -1.01 2.62 12.59; Mo61 0.86 5.09 12.66; Mo62 0.01 7.73 12.70; Mo64 1.89 2.50 12.61; Mo65 1.89 6.58 14.52; F66 0.19 7.60 14.86; F67 3.47 5.36 14.83; F68 0.83 4.79 14.77"}, "notes_on_the_results": {"doubts": ["The single point of the path's end has a force of 0.53 eV/Å, where the run that made its structure had 0.03. That run had no spin, and the single point has moments."]}, "run_times": ["search for an adatom's site with the learned potential PET-MAD and D3(BJ), 2 runs (71 atoms): 403 to 624 s each on 16 vCPUs (AMD EPYC, Intel Xeon).", "r²SCAN+rVV10 relaxation, with the learned potential PET-MAD choosing the steps, 12 runs (67 to 71 atoms): 163 to 2,019 s each on 16 vCPUs (AMD EPYC, AMD EPYC 9755, Intel Xeon).", "r²SCAN+rVV10 single point, with a search for lower electronic states, 15 runs (67 to 71 atoms): 540 to 3,041 s each on 16 vCPUs (AMD EPYC, AMD EPYC 9755, Intel Xeon).", "r²SCAN+rVV10 relaxations of a molecule in the DFT code, from several shapes and spins (4 atoms): 1,369 s on 8 vCPUs (AMD EPYC).", "starts for a second search with the learned potential PET-MAD and D3(BJ), 2 runs (71 atoms): 143 to 173 s each on 8 vCPUs (AMD EPYC).", "searches for saddles and their ends with a learned potential, and not DFT, 7 runs (71 atoms): 16 to 100 s each on one shared H100.", "single points on a second search's paths with the learned potential PET-MAD and D3(BJ), 2 runs (71 atoms): 64 to 107 s each on 4 vCPUs (AMD EPYC, Intel Xeon).", "search for the step's paths with the learned potential PET-MAD and D3(BJ), 2 runs (71 atoms): 1,135 to 1,274 s each on 16 vCPUs (AMD EPYC).", "r²SCAN+rVV10 search for saddles and their ends in the DFT code, with the learned potential PET-MAD choosing the steps (71 atoms): 2,639 s on 16 vCPUs (AMD EPYC).", "relaxations with the learned potential PET-MAD and D3(BJ) (67 atoms): 397 s on 8 vCPUs (AMD EPYC).", "r²SCAN+rVV10 relaxation of a molecule in the DFT code, with the learned potential PET-MAD choosing the steps, 4 runs (4 atoms): 186 to 730 s each on 8 vCPUs (AMD EPYC, Intel Xeon).", "r²SCAN+rVV10 single point of a molecule in the DFT code, with a search for lower electronic states, 2 runs (4 atoms): 27 to 47 s each on 8 vCPUs (AMD EPYC, Intel Xeon).", "rev-vdW-DF2 single point of a molecule in the DFT code, with a search for lower electronic states (4 atoms): 24 s on 8 vCPUs (AMD EPYC).", "RPBE single point of a molecule in the DFT code, with a search for lower electronic states (4 atoms): 19 s on 8 vCPUs (Intel Xeon).", "rev-vdW-DF2 single point, with a search for lower electronic states, 2 runs (71 atoms): 595 to 662 s each on 16 vCPUs (AMD EPYC 9755).", "RPBE single point, with a search for lower electronic states, 2 runs (71 atoms): 597 to 686 s each on 16 vCPUs (AMD EPYC 9755).", "rev-vdW-DF2 single points on 3 structures in the DFT code, with a search for lower electronic states (71 atoms): 466 s on 32 vCPUs (AMD EPYC).", "RPBE single points on 3 structures in the DFT code, with a search for lower electronic states (71 atoms): 459 s on 32 vCPUs (AMD EPYC).", "r²SCAN+rVV10 force constants by finite differences in the DFT code, 4 runs (67 to 71 atoms): 590 to 3,254 s each on 16 vCPUs (AMD EPYC, AMD EPYC 9755, Intel Xeon).", "r²SCAN+rVV10 force constants by finite differences in the DFT code (4 atoms): 145 s on 8 vCPUs (AMD EPYC).", "search for paths from an adatom's other sides with the learned potential PET-MAD and D3(BJ) (71 atoms): 1,016 s on 16 vCPUs (AMD EPYC).", "relaxations with a learned potential, and not DFT (71 atoms): 1 s on one shared H100.", "r²SCAN+rVV10 rough relaxation of a proposed saddle across its mode in the DFT code, with the learned potential PET-MAD choosing the steps (71 atoms): 123 s on 16 vCPUs (Intel Xeon 6975P-C)."]}